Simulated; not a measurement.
{"formula": "La6Ge2PN", "space_group": "P2_1/c", "property": "orbital make-up of the electronic states", "method": {"name": "r²SCAN+rVV10, with Löwdin's projections of the states", "program": "our DFT code", "known_error": "In our tests on 61 crystals, our DFT code and VASP agreed within 0.05 eV on a centre and 1 point on a share nine times in ten, but another choice of orbitals often changes a share by 10 to 60% of itself, and typically moves a centre by 0.1 eV, or by 0.3 for an early metal's d and 0.7 for a metal's p."}, "notes": ["Our DFT code projects the states on free atoms' orbitals, made orthogonal by Löwdin's method, and our own script averages over energy, so counts and shares are approximate.", "A shell's centre is the mean energy of the middle 80% of its filled states, over all its element's atoms, and its marks are the means around their 10% and 90% points. Its count includes its share of the bonds, so a formally empty shell has one too.", "What a shell has below the lowest energy that is counted, as in the 2s bands of N, O and F, is left out, so its count can be short.", "Energies are from the Fermi level, and states are counted down to −12 eV, or −17 for Ge 4s. A shell may have gaps between its marks, so its centre is a mean and needn't be a level. Weight in a distant band can pull a mark far out, and the centre too.", "Densities of states are of both spins, and are converged to about 5%, except beside narrow peaks and in dips. Those at the Fermi level are averaged over about 0.1 eV, so beside a steep edge they take in its tail.", "The rest of the states lies in shells that aren't named, such as most elements' outer s, or in no orbital, as between the atoms. Most metals' empty p shells aren't projected on, so their neighbours' counts and shares take in part of that weight.", "The d shell of La is wide enough to take in part of the neighbours' states, so its weight in the filled states and at the Fermi level can be too high.", "The f shell of La is empty in the free atom, so its count is mixed in from other states, and its weight in the filled states and at the Fermi level depends much on the projection.", "The remaining notes are on the crystal's structure and ground state.", "r²SCAN+rVV10 can give a metal moments that are too large, or that the real one lacks, and can choose the wrong order."], "caution": "The crystal's structure or ground state is in some doubt; see the notes after the results.", "values": {"filled_shells": {"La 5d": {"electrons_per_atom": 1.9, "centre_eV": -1.91, "lower_mark_eV": -5.3, "upper_mark_eV": -0.4}, "La 4f": {"electrons_per_atom": 0.2, "centre_eV": -1.65, "lower_mark_eV": -3.9, "upper_mark_eV": -0.3}, "Ge 4s": {"electrons_per_atom": 1.4, "centre_eV": -7.8, "lower_mark_eV": -8.0, "upper_mark_eV": -7.3}, "Ge 4p": {"electrons_per_atom": 3.0, "centre_eV": -1.59, "lower_mark_eV": -2.6, "upper_mark_eV": -0.9}, "P 3p": {"electrons_per_atom": 3.7, "centre_eV": -2.53, "lower_mark_eV": -3.5, "upper_mark_eV": -1.5}, "N 2p": {"electrons_per_atom": 3.9, "centre_eV": -2.96, "lower_mark_eV": -3.6, "upper_mark_eV": -2.0}}, "states_at_the_fermi_level_per_eV_per_atom": 0.47, "mean_states_per_eV_per_atom_in_ranges_from_the_fermi_level": {"−1.5 to 0 eV": 0.6, "−0.3 to 0 eV": 0.43, "0 to 0.3 eV": 0.64, "0 to 1.5 eV": 0.86}, "shares_at_the_fermi_level_percent": {"La 5d": 73, "La 4f": 8, "Ge 4p": 7, "P 3p": 2, "N 2p": 1, "Ge 4s": 1, "the rest": 9}, "states_at_the_fermi_level_per_eV_per_atom_of_its_element": {"La 5d": 0.57, "La 4f": 0.061, "Ge 4s": 0.012, "Ge 4p": 0.17, "P 3p": 0.079, "N 2p": 0.053}}, "structure": {"cell": {"a": 6.788, "b": 7.912, "c": 12.511, "beta": 123.48}, "sites": [["La", "4e", 0.1225, 0.1682, 0.443], ["La", "4e", 0.285, 0.7024, 0.4395], ["La", "4e", 0.3938, 0.0341, 0.266], ["Ge", "4e", 0.1921, 0.1082, 0.7548], ["P", "2a", 0, 0, 0], ["N", "2d", 0.5, 0, 0.5]], "relaxed_in": "r²SCAN+rVV10", "starting_structure": "a calculated one from the Alexandria database"}, "ground_state": {"method": "r²SCAN+rVV10", "program": "our DFT code", "energy_above_hull_meV_per_atom": 42, "magnetic_order": "ferromagnetic", "kind_of_order_is_decided_in_this_method": false}, "notes_on_the_results": {"notes": ["Within 1.5 eV of the Fermi level the density of states, per eV and atom and averaged over about 0.1 eV, is highest (1.16) at the upper end of that range. Within 1.5 eV of the Fermi level it is lowest (0.42) at −0.45 eV.", "The remaining notes are on the crystal's structure and ground state.", "The magnetic order is undecided, since the lowest states are too close to rank with confidence."]}, "run_times": {"this_property": ["Our DFT code, r²SCAN+rVV10 single point with density of states (20 atoms, 120 k-points, 630-point k-mesh for the density of states, spin-polarised): 9.3 min on 16 vCPUs (Intel Xeon)."]}}